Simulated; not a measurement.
{"formula": "YCo", "space_group": "R-3m", "property": "magnetic ground state among collinear orders", "method": {"name": "r²SCAN+rVV10", "program": "dft", "known_error": "On metals of V to Ni other than oxides and halides in our tests, it told rightly whether a magnet has a net moment or is an antiferromagnet in 82 of 96, made strong magnets' net moments 14% too large on average, and gave moments to 13 of 22 that have no magnetic order. Its competing phases and elements may have used any of our builds. Put on one zero, their energies agreed within 0.13 meV per atom in nine of ten, but about one magnetic run in fifty ended in another state."}, "notes": ["The moments are spins alone, and a site's is that within a sphere whose radius is about 0.4 of its atom's shortest bond.", "Plain r²SCAN's moments in the antiferromagnetic metals that we tested were about right where the measured ones are large, but 1 to 2 μB too high where those are about 2 μB or less. Plain r²SCAN also gives moments, small or large, to many metals that have no magnetic order."], "caution": "Some of these results are doubtful; see the notes after them.", "structure": {"cell": {"a": 3.89, "c": 20.66}, "sites": [["Y", "6c", 0, 0, 0.091], ["Co", "6c", 0, 0, 0.3309]], "relaxed_in": "r²SCAN+rVV10", "starting_structure": "a calculated one from the Open Quantum Materials Database"}, "values": {"magnetic_order": "antiferromagnetic", "kind_of_order_is_decided_in_this_method": true, "net_moment_μB_per_formula_unit": 0.0, "site_moments_μB": {"Y": [0.07, -0.07], "Co": [1.6, -1.6]}, "list_of_orders": [{"order": "the ground state's order (spins opposed in none of the Co–Co pairs at 2.23 Å and all at 7.16 Å)", "energy_meV_per_magnetic_atom": -28}, {"order": "parallel spins", "energy_meV_per_magnetic_atom": 0}, {"order": "spins opposed in 1/3 of the Co–Co pairs at 2.23 Å and none at 7.16 Å (1.2 μB on Co)", "energy_meV_per_magnetic_atom": 79}, {"order": "spins opposed in 1/3 of the Co–Co pairs at 2.23 Å and all at 7.16 Å (1.2 μB on Co)", "energy_meV_per_magnetic_atom": 81}]}, "measured": ["Measured on YCo (amorphous): saturation moment per atom 0.3 μB (film, 4.2 K)."], "ground_state": {"method": "r²SCAN+rVV10", "program": "dft", "energy_above_hull_meV_per_atom": 0}, "notes_on_the_results": {"notes": ["By their coarse meshes of k-points, the list's energies can be several meV off.", "Spins are parallel out to 6.74 Å, and opposed in all of the Co–Co pairs at 6.99 Å and in all at 7.15 Å. The spins form alternating (001) layers, 6.9 Å apart.", "This is the lowest state found from nine collinear starts. The list's distances and energies, per Co, are from rougher runs with fewer k-points, on the structure relaxed from parallel spins. With the two compared states relaxed and with the full k-points, this state lies 33 meV per Co below parallel spins. The list leaves out further states, from +146 up."]}}